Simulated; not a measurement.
{"property": "local vibrational modes of a defect", "host": "germanium", "formula": "Ge", "defect": "C on a site of Ge paired with an interstitial H", "symbol": "C_Ge–H_i", "charge": "-1", "space_group_of_the_host": "Fd-3m", "series": ["Local modes of an interstitial H paired with another defect, in germanium", "Local modes of C_Ge–H_i in germanium, by charge", "Local modes of C_Ge–H_i(-1) across hosts"], "method": "Every value is calculated by DFT, and not measured, in the plane-wave PAW program VASP 6.6.1, and is in the meta-GGA r²SCAN unless it's under another method's name. The cell has 64 sites, on the measured lattice (at 298 K, doi:10.1107/S0021889875010965), with a shifted 2×2×2 k-mesh, a cutoff of 500 eV and the PAW files C_GW_new, Ge_d and H_GW. Its charge has a uniform background, and its forces no correction for that. Each run began with a rough one in PBEsol, from neutral atoms, whose mismatch in charge can set off a BRMIX warning there. The form and spin that it starts from were the lowest at this charge in HSE06, in a search of many sites, shapes and spins in our DFT code, on an earlier build, in which this charge is stable for some Fermi levels. That leaves out states whose carrier spreads into the host's bands. Such a search misses a lower form in about 4% of cases. r²SCAN relaxed that start, and moved each light atom (H#2 and C#1) by ±0.02 Å along three axes. The other force constants began as the perfect supercell's in r²SCAN, with guessed springs for new bonds. Those that a local mode needs were then calculated, by further moves along it, until at least 95% of it lay along calculated moves. That analysis is by our own code. To compare methods, r²SCAN, the screened hybrid HSE06 and the GGAs PBEsol and RPBE were each set to relax the defect in a cell of 64 sites with one k-point, and to move it there along the highest of those modes, up to three (only the highest of a degenerate set), allowing for a small change in their shape. All keep that one lattice. Each method's own would change its values. A stretch's anharmonic levels solve Schrödinger's equation on r²SCAN's curve along that mode alone. That leaves out its coupling to bends, rotation and the neighbours' own motion, which matters most for H between two atoms or in a strong hydrogen bond. There is no dispersion term, spin–orbit coupling, temperature or zero-point expansion of the lattice.", "lab_check": "For modes of H, r²SCAN passed a check against 43 measured lines, mostly stretches, in Si, Ge, III–V and II–VI compounds and oxides. Taking the anharmonic fundamental where one is given, it was 3.3% off on average and 12% at worst, and its changes between defects in one host were 15% off, with the right sign in all 61 that were over 3%. Ten of those stretches have only a harmonic value, which was 5% too high on average. With the same anharmonic shifts, HSE06 was about 4% off (mostly too high), PBEsol 6% (mostly too low) and RPBE 3%. For modes of heavier atoms, r²SCAN passed a check against 45 measured lines in semiconductors, with none in an oxide. It found no mode for one. Its harmonic values of the rest were 2.0% off on average and 9% at worst, and its changes between defects in one host were 8% off, with the right sign in 269 of the 270 that were over 3%. HSE06 was about 2% off, and PBEsol and RPBE 3 to 4% too low. Over both H and heavier atoms, 45 isotope shifts were 4.6% off. Most of the measured lines were read in abstracts, reviews and tables, and no mode in a gap of the host's bands was among them.", "known_error": "No larger cell was tried in this host. In silicon, a cell of this size with this k-mesh mostly gave wavenumbers up to 3% lower than one of 216 sites, and another structure for H beside Pt or Ag. Harder PAW files at 950 eV changed 115 defects' modes by 0.5% on average and 7% at most. Moving every atom changed three defects' by at most 0.2%. A mode near a band's edge can count as local in one cell and not in another, and one can be missed if it's weakly localised, above all in a gap, or if it lies mostly on a displaced neighbour. Under 1,000 cm⁻¹ HSE06's values, which come from its forces, are now and then rough. ", "definitions": "A local mode here lies outside the perfect crystal's phonon bands (over 1% above their top, or in a gap and 2.5% clear of them), and has at least 30% of its kinetic energy on the light atoms and their neighbours. The defect's other atoms may have modes of their own, which are given apart, and only where they were calculated and lie over 2% above the bands. The point group is that of the atoms within about 3 Å of the defect, to 0.05 Å. Modes that it makes degenerate are given as one, at their mean, since the cell's shape and its k-points can split them, and can lower the point group too. Wavenumbers are harmonic unless they're called anharmonic, and are for each element's commonest isotope. Whether a mode shows in infrared absorption or Raman scattering isn't calculated. A light atom's force constants and own wavenumbers are with every other atom held, along its three principal axes, and aren't lines of a spectrum. Its quartiles are those of the wavenumbers among which its kinetic energy along that axis is shared once all atoms move. Inside the host's bands these are rough, since they rest mostly on the perfect crystal's force constants, and are no sharp lines. A small v is a vacancy.", "structure_in_r²SCAN": {"shape": "One C lies between the sites, with 1 H at 1.10 Å and 3 Ge at 2.06 Å. One H lies between the sites, with 1 C at 1.10 Å and 6 Ge at 2.42 to 2.62 Å. A 4-fold site of Ge is empty, 1.02 Å from the C and 2.13 Å from the H. Those two atoms are 1.10 Å apart.", "point_group": "C3v", "atoms_Å": {"C#1": "0.000 0.000 0.000", "H#2": "-0.636 -0.636 -0.637", "Ge#3": "-0.732 1.777 -0.732", "Ge#4": "-0.732 -0.732 1.777", "Ge#5": "1.777 -0.732 -0.732"}, "largest_force_left_eV/Å": 0.004}, "electrons_in_r²SCAN": {"net_spin_μB": 0, "least_gap_within_one_spin_at_the_k_point_eV": 0.66, "energies_of_other_net_spins_above_it_unrelaxed_with_64_sites_and_one_k_point_eV": {"2 μB": 0.69}}, "top_of_the_host's_phonon_bands_in_r²SCAN": "297 cm⁻¹, from the force constants of a perfect cell of 216 sites.", "local_modes": [{"r²SCAN_wavenumber_cm⁻¹": 2913, "degeneracy": 1, "lies": "882% above the host's phonon bands", "motion": "It mainly stretches C#1–H#2.", "shares_of_its_kinetic_energy": {"H#2": 0.93, "C#1": 0.07}, "moves_for_a_longest_of_1": {"C#1": "0.05 0.05 0.05", "H#2": "-0.58 -0.58 -0.58"}, "changes_of_bonds_with_those_moves": {"C#1–H#2": 1.08}, "direction_of_H#2's_move": "0° from a ⟨111⟩ direction", "isotopes_in_r²SCAN": [{"change": "D in place of H at H#2", "wavenumber_cm⁻¹": 2135, "shift_cm⁻¹": -778.2, "ratio_of_H's_to_D's": 1.364}, {"change": "¹³C in place of ¹²C at C#1", "wavenumber_cm⁻¹": 2905, "shift_cm⁻¹": -8.1}], "anharmonic_in_r²SCAN": {"fundamental_cm⁻¹": 2761, "change_from_the_harmonic_%": -5.2, "first_overtone_cm⁻¹": 5367, "fundamental_with_D_cm⁻¹": 2054, "ratio_of_H's_to_D's": 1.344, "change_in_C#1–H#2_in_Å_and_energy_in_eV": ["-0.284 2.203", "-0.142 0.395", "0.000 0.000", "0.142 0.220", "0.284 0.671", "0.426 1.162", "0.568 1.613"]}, "by_method_with_64_sites_and_one_k_point_cm⁻¹": {"r²SCAN": 2900, "HSE06": 2905, "PBEsol": 2749, "RPBE": 2815}, "methods'_range_as_%_of_their_mean": 5.5}, {"r²SCAN_wavenumber_cm⁻¹": 1060, "degeneracy": 2, "split_in_this_cell_into_cm⁻¹": [1060, 1059], "lies": "257% above the host's phonon bands", "motion": "H#2 moves across its bond to C#1: a bend, or wag.", "shares_of_its_kinetic_energy": {"H#2": 0.96, "C#1": 0.04}, "isotopes_in_r²SCAN": [{"change": "D in place of H at H#2", "wavenumber_cm⁻¹": 772, "shift_cm⁻¹": -287.5, "ratio_of_H's_to_D's": 1.372}, {"change": "¹³C in place of ¹²C at C#1", "wavenumber_cm⁻¹": 1058, "shift_cm⁻¹": -1.5}], "by_method_with_64_sites_and_one_k_point_cm⁻¹": {"r²SCAN": 1069, "HSE06": 1088, "PBEsol": 1001, "RPBE": 1019}, "methods'_range_as_%_of_their_mean": 8.3}, {"r²SCAN_wavenumber_cm⁻¹": 573, "degeneracy": 2, "split_in_this_cell_into_cm⁻¹": [573, 573], "lies": "93% above the host's phonon bands", "shares_of_its_kinetic_energy": {"C#1": 0.89, "H#2": 0.03, "Ge#3": 0.03, "Ge#4": 0.03, "Ge#5": 0.03}, "isotopes_in_r²SCAN": [{"change": "D in place of H at H#2", "wavenumber_cm⁻¹": 559, "shift_cm⁻¹": -14.3, "ratio_of_H's_to_D's": 1.026}, {"change": "¹³C in place of ¹²C at C#1", "wavenumber_cm⁻¹": 553, "shift_cm⁻¹": -20.1}], "by_method_with_64_sites_and_one_k_point_cm⁻¹": {"r²SCAN": 587, "HSE06": 608, "PBEsol": 578, "RPBE": 582}, "methods'_range_as_%_of_their_mean": 5.0}, {"r²SCAN_wavenumber_cm⁻¹": 405, "degeneracy": 1, "lies": "36% above the host's phonon bands", "shares_of_its_kinetic_energy": {"C#1": 0.85, "H#2": 0.07, "Ge#3": 0.02, "Ge#4": 0.02, "Ge#5": 0.02}, "moves_for_a_longest_of_1": {"C#1": "-0.58 -0.58 -0.58", "H#2": "-0.56 -0.56 -0.56", "Ge#3": "0.01 0.06 0.01", "Ge#4": "0.01 0.01 0.06", "Ge#5": "0.06 0.01 0.01"}, "changes_of_bonds_with_those_moves": {"C#1–Ge#5": 0.14, "C#1–Ge#3": 0.13, "C#1–Ge#4": 0.14}, "direction_of_C#1's_move": "0° from a ⟨111⟩ direction", "isotopes_in_r²SCAN": [{"change": "D in place of H at H#2", "wavenumber_cm⁻¹": 392, "shift_cm⁻¹": -12.8, "ratio_of_H's_to_D's": 1.033}, {"change": "¹³C in place of ¹²C at C#1", "wavenumber_cm⁻¹": 391, "shift_cm⁻¹": -13.5}]}], "light_atoms_in_r²SCAN": [{"atom": "H#2", "neighbours_Å": {"C#1": 1.102}, "principal_axes": [{"axis": "-0.58 -0.58 -0.58", "force_constant_eV/Å²": 29.2, "own_wavenumber_cm⁻¹": 2808, "quartiles_cm⁻¹": [2910, 2910, 2910]}, {"axis": "0.55 -0.80 0.24", "force_constant_eV/Å²": 4.03, "own_wavenumber_cm⁻¹": 1043, "quartiles_cm⁻¹": [1060, 1060, 1060]}, {"axis": "-0.60 -0.18 0.78", "force_constant_eV/Å²": 4.03, "own_wavenumber_cm⁻¹": 1042, "quartiles_cm⁻¹": [1060, 1060, 1060]}], "harmonic_zero_point_energy_saved_by_D_meV": 87}, {"atom": "C#1", "neighbours_Å": {"H#2": 1.102, "Ge#5": 2.056, "Ge#3": 2.056, "Ge#4": 2.057}, "principal_axes": [{"axis": "-0.58 -0.58 -0.58", "force_constant_eV/Å²": 33.4, "own_wavenumber_cm⁻¹": 870, "quartiles_cm⁻¹": [400, 400, 400]}, {"axis": "-0.73 0.69 0.04", "force_constant_eV/Å²": 14.9, "own_wavenumber_cm⁻¹": 581, "quartiles_cm⁻¹": [570, 570, 570]}, {"axis": "-0.37 -0.44 0.81", "force_constant_eV/Å²": 14.9, "own_wavenumber_cm⁻¹": 581, "quartiles_cm⁻¹": [570, 570, 570]}]}], "bonds_by_method_with_64_sites_and_one_k_point_Å": {"C#1–H#2": {"r²SCAN": 1.105, "HSE06": 1.107, "PBEsol": 1.124, "RPBE": 1.113}}, "host_crystal": {"primitive_cell_Å": ["0.0000 2.8289 -2.8289", "-2.8285 -2.8288 0.0000", "0.0000 2.8289 2.8289"], "supercell_matrices": {"64 sites": [[2, 4, 2], [2, 0, 2], [2, 0, -2]]}}, "run_times": ["r²SCAN relaxation, force constants and local modes, in VASP, in the small cell, on a 2×2×2 k-mesh (65 atoms): 11,859 s on 32 vCPUs (AMD EPYC).", "r²SCAN relaxation and displacements, in VASP, in the small cell (65 atoms): 1,413 s on 16 vCPUs (AMD EPYC).", "HSE06 relaxation and displacements, in VASP, in the small cell (65 atoms): 4,305 s on 32 vCPUs (AMD EPYC).", "PBEsol relaxation and displacements, in VASP, in the small cell (65 atoms): 827 s on 16 vCPUs (Intel Xeon).", "RPBE relaxation and displacements, in VASP, in the small cell (65 atoms): 655 s on 16 vCPUs (AMD EPYC).", "r²SCAN single point at another spin, in VASP, in the small cell (65 atoms): 181 s on 32 vCPUs (Intel Xeon)."]}